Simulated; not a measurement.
{"series": "Wet etching by acetic acid, with 3 further water molecules: Si(OH)–NHSiH₃, with OH or NHSiH₃ on the centre", "what_changes": "the number of NHSiH₃ groups on the centre", "about": "These values are gathered from the members' own records, and the series may have further members that aren't given here. A pair of members is compared in the methods that have both. The methods disagree on it if two put it in opposite orders, each by more than any stated margin, and it's otherwise too close to tell if one is within that margin. Signs are counted likewise. A percentage is null where the mean size is within the margin. Agreement between methods doesn't show that they're right.", "quantities": [{"quantity": "the free-energy barrier at 25 °C, in kJ/mol, as the largest rise from the separate reactants, their complex or an intermediate", "methods_and_checks": ["Each cluster is a free molecule, whose name gives the bond that breaks after a dash, or as atoms 1 and 2 of its SMILES, and one step's rate isn't a film's etch rate. The functionals' values are def2-TZVPD single points by PySCF 2.15.1, in SMD water unless another continuum is named, on B3LYP-D4's structures, which a learned potential proposed, and with B3LYP-D4's vibrations. Any CCSD(T) is Psi4 1.11's DLPNO, with MP2's correction to the basis limit and ωB97M-V's solvation. The separate reactants are the cluster alone, and the etchant with its waters, each at 1 mol/L but for water, which is pure. Every method's barrier is along the path whose top is the lowest found by ωB97M-V, though it may start from a minimum beside that path, and every method's highest free energy is on that same path, which needn't be the lowest by the other methods. These calculations missed their check against measurements. ωB97M-V's barriers are 13 kJ/mol (17%) off on average for molecules in water, and order 49 of 53 clearly different pairs rightly, but its differences are about as far off as the measured ones are large. Against films' etch rates it's 27 kJ/mol (30%) off for Si, Ge and their compounds, and 44 (54%) too low for metals' oxides. It orders only 24 of 35 clear pairs of films rightly, and wrongly makes nitride faster than silica in dilute HF, and Ge slower than Si in H₂O₂."], "members": [{"member": "Si(OH)₃–NHSiH₃", "note": "Associative.", "ωB97M-V": 52.6, "PBE0-D3(BJ)": 46.3, "r²SCAN-D4": 42.2, "LC-ωPBE-D3(BJ)": 51.5, "ωB97M-V in C-PCM": 55.4}, {"member": "Si(NHSiH₃)₂(OH)–NHSiH₃", "note": "Associative.", "ωB97M-V": 54.6, "PBE0-D3(BJ)": 56.3, "r²SCAN-D4": 49.8, "LC-ωPBE-D3(BJ)": 56.8, "ωB97M-V in C-PCM": 65.4}], "agreement": {"margin": 4.0, "all methods": {"on_each_member's_sign": {"agree": 2, "disagree": 0}, "on_each_pair's_order": {"agree": 0, "disagree": 0, "too_close_to_tell": 1}}, "PBE0-D3(BJ) against ωB97M-V": {"on_each_member's_sign": {"agree": 2, "disagree": 0}, "on_each_pair's_order": {"agree": 0, "disagree": 0, "too_close_to_tell": 1}, "mean_difference": -2.3, "mean_absolute_difference_as_percent_of_the_mean_size": 7.5, "mean_absolute_difference_in_changes_between_members_as_percent_of_their_mean_size": null}, "r²SCAN-D4 against ωB97M-V": {"on_each_member's_sign": {"agree": 2, "disagree": 0}, "on_each_pair's_order": {"agree": 0, "disagree": 0, "too_close_to_tell": 1}, "mean_difference": -7.6, "mean_absolute_difference_as_percent_of_the_mean_size": 14.2, "mean_absolute_difference_in_changes_between_members_as_percent_of_their_mean_size": null}, "LC-ωPBE-D3(BJ) against ωB97M-V": {"on_each_member's_sign": {"agree": 2, "disagree": 0}, "on_each_pair's_order": {"agree": 0, "disagree": 0, "too_close_to_tell": 1}, "mean_difference": 0.55, "mean_absolute_difference_as_percent_of_the_mean_size": 3.1, "mean_absolute_difference_in_changes_between_members_as_percent_of_their_mean_size": null}, "ωB97M-V in C-PCM against ωB97M-V": {"on_each_member's_sign": {"agree": 2, "disagree": 0}, "on_each_pair's_order": {"agree": 0, "disagree": 0, "too_close_to_tell": 1}, "mean_difference": 6.8, "mean_absolute_difference_as_percent_of_the_mean_size": 12.7, "mean_absolute_difference_in_changes_between_members_as_percent_of_their_mean_size": null}}}, {"quantity": "the path's highest free energy above the separate reactants at 25 °C, in kJ/mol", "methods_and_checks": ["Each cluster is a free molecule, whose name gives the bond that breaks after a dash, or as atoms 1 and 2 of its SMILES, and one step's rate isn't a film's etch rate. The functionals' values are def2-TZVPD single points by PySCF 2.15.1, in SMD water unless another continuum is named, on B3LYP-D4's structures, which a learned potential proposed, and with B3LYP-D4's vibrations. Any CCSD(T) is Psi4 1.11's DLPNO, with MP2's correction to the basis limit and ωB97M-V's solvation. The separate reactants are the cluster alone, and the etchant with its waters, each at 1 mol/L but for water, which is pure. Every method's barrier is along the path whose top is the lowest found by ωB97M-V, though it may start from a minimum beside that path, and every method's highest free energy is on that same path, which needn't be the lowest by the other methods. These calculations missed their check against measurements. ωB97M-V's barriers are 13 kJ/mol (17%) off on average for molecules in water, and order 49 of 53 clearly different pairs rightly, but its differences are about as far off as the measured ones are large. Against films' etch rates it's 27 kJ/mol (30%) off for Si, Ge and their compounds, and 44 (54%) too low for metals' oxides. It orders only 24 of 35 clear pairs of films rightly, and wrongly makes nitride faster than silica in dilute HF, and Ge slower than Si in H₂O₂."], "members": [{"member": "Si(OH)₃–NHSiH₃", "ωB97M-V": 52.6, "PBE0-D3(BJ)": 46.3, "r²SCAN-D4": 42.2, "LC-ωPBE-D3(BJ)": 51.5, "ωB97M-V in C-PCM": 55.4}, {"member": "Si(NHSiH₃)₂(OH)–NHSiH₃", "ωB97M-V": 54.6, "PBE0-D3(BJ)": 56.3, "r²SCAN-D4": 49.8, "LC-ωPBE-D3(BJ)": 56.8, "ωB97M-V in C-PCM": 65.4}], "agreement": {"margin": 4.0, "all methods": {"on_each_member's_sign": {"agree": 2, "disagree": 0}, "on_each_pair's_order": {"agree": 0, "disagree": 0, "too_close_to_tell": 1}}, "PBE0-D3(BJ) against ωB97M-V": {"on_each_member's_sign": {"agree": 2, "disagree": 0}, "on_each_pair's_order": {"agree": 0, "disagree": 0, "too_close_to_tell": 1}, "mean_difference": -2.3, "mean_absolute_difference_as_percent_of_the_mean_size": 7.5, "mean_absolute_difference_in_changes_between_members_as_percent_of_their_mean_size": null}, "r²SCAN-D4 against ωB97M-V": {"on_each_member's_sign": {"agree": 2, "disagree": 0}, "on_each_pair's_order": {"agree": 0, "disagree": 0, "too_close_to_tell": 1}, "mean_difference": -7.6, "mean_absolute_difference_as_percent_of_the_mean_size": 14.2, "mean_absolute_difference_in_changes_between_members_as_percent_of_their_mean_size": null}, "LC-ωPBE-D3(BJ) against ωB97M-V": {"on_each_member's_sign": {"agree": 2, "disagree": 0}, "on_each_pair's_order": {"agree": 0, "disagree": 0, "too_close_to_tell": 1}, "mean_difference": 0.55, "mean_absolute_difference_as_percent_of_the_mean_size": 3.1, "mean_absolute_difference_in_changes_between_members_as_percent_of_their_mean_size": null}, "ωB97M-V in C-PCM against ωB97M-V": {"on_each_member's_sign": {"agree": 2, "disagree": 0}, "on_each_pair's_order": {"agree": 0, "disagree": 0, "too_close_to_tell": 1}, "mean_difference": 6.8, "mean_absolute_difference_as_percent_of_the_mean_size": 12.7, "mean_absolute_difference_in_changes_between_members_as_percent_of_their_mean_size": null}}}, {"quantity": "the free energy of the whole reaction with the neutral reagent, between separate molecules with no explicit water at 25 °C, in kJ/mol", "methods_and_checks": ["Each cluster is a free molecule, whose name gives the bond that breaks after a dash, or as atoms 1 and 2 of its SMILES, and one step's rate isn't a film's etch rate. The functionals' values are def2-TZVPD single points by PySCF 2.15.1, in SMD water unless another continuum is named, on B3LYP-D4's structures, which a learned potential proposed, and with B3LYP-D4's vibrations. Any CCSD(T) is Psi4 1.11's DLPNO, with MP2's correction to the basis limit and ωB97M-V's solvation. The separate reactants are the cluster alone, and the etchant with its waters, each at 1 mol/L but for water, which is pure.", "Against eight measured equilibria, ωB97M-V's net reactions are 28 kJ/mol (109%) too favourable for the four in which HF replaces a borate's OH, and 6 (47%) off on average for the rest."], "members": [{"member": "Si(OH)₃–NHSiH₃", "ωB97M-V": -14.1, "PBE0-D3(BJ)": -10.3, "r²SCAN-D4": -15.8, "LC-ωPBE-D3(BJ)": -9.5, "CCSD(T)": -13.8, "ωB97M-V in C-PCM": -18.3}, {"member": "Si(NHSiH₃)₂(OH)–NHSiH₃", "ωB97M-V": -15.2, "PBE0-D3(BJ)": -9.4, "r²SCAN-D4": -16.9, "LC-ωPBE-D3(BJ)": -8.5, "CCSD(T)": -15.6, "ωB97M-V in C-PCM": -19.3}], "agreement": {"margin": 4.0, "all methods": {"on_each_member's_sign": {"agree": 2, "disagree": 0}, "on_each_pair's_order": {"agree": 0, "disagree": 0, "too_close_to_tell": 1}}, "PBE0-D3(BJ) against ωB97M-V": {"on_each_member's_sign": {"agree": 2, "disagree": 0}, "on_each_pair's_order": {"agree": 0, "disagree": 0, "too_close_to_tell": 1}, "mean_difference": 4.8, "mean_absolute_difference_as_percent_of_the_mean_size": 32.8, "mean_absolute_difference_in_changes_between_members_as_percent_of_their_mean_size": null}, "r²SCAN-D4 against ωB97M-V": {"on_each_member's_sign": {"agree": 2, "disagree": 0}, "on_each_pair's_order": {"agree": 0, "disagree": 0, "too_close_to_tell": 1}, "mean_difference": -1.7, "mean_absolute_difference_as_percent_of_the_mean_size": 11.6, "mean_absolute_difference_in_changes_between_members_as_percent_of_their_mean_size": null}, "LC-ωPBE-D3(BJ) against ωB97M-V": {"on_each_member's_sign": {"agree": 2, "disagree": 0}, "on_each_pair's_order": {"agree": 0, "disagree": 0, "too_close_to_tell": 1}, "mean_difference": 5.65, "mean_absolute_difference_as_percent_of_the_mean_size": 38.6, "mean_absolute_difference_in_changes_between_members_as_percent_of_their_mean_size": null}, "CCSD(T) against ωB97M-V": {"on_each_member's_sign": {"agree": 2, "disagree": 0}, "on_each_pair's_order": {"agree": 0, "disagree": 0, "too_close_to_tell": 1}, "mean_difference": -0.05, "mean_absolute_difference_as_percent_of_the_mean_size": 2.4, "mean_absolute_difference_in_changes_between_members_as_percent_of_their_mean_size": null}, "ωB97M-V in C-PCM against ωB97M-V": {"on_each_member's_sign": {"agree": 2, "disagree": 0}, "on_each_pair's_order": {"agree": 0, "disagree": 0, "too_close_to_tell": 1}, "mean_difference": -4.15, "mean_absolute_difference_as_percent_of_the_mean_size": 28.3, "mean_absolute_difference_in_changes_between_members_as_percent_of_their_mean_size": null}}}]}